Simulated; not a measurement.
{"formula": "CsSr2Nb3O10", "space_group": "P4/mmm", "property": "elastic stiffness", "method": {"name": "r²SCAN, from the stresses under strains of about 1% with the atoms relaxed, at 0 K", "program": "dft", "known_error": "In our tests of r²SCAN on semiconductors and insulators without moments, the bulk modulus was typically 6% from the measured one (167 crystals), and the shear modulus 4%, mostly too high (57)."}, "notes": ["The constants are the independent ones, in Voigt's notation, with x along a and y in the plane of a and b.", "The first three moduli are a polycrystal's, as Hill's means of Reuss's and Voigt's bounds, and they give the sound speeds and the Debye temperature. The hydrostatic bulk modulus is a single crystal's, in the limit of zero pressure. The minimum conductivity is Cahill's estimate of what vibrations alone would carry in the same solid fully disordered, at high temperature, and isn't the crystal's.", "An elastically stable crystal can still have unstable vibrations.", "The remaining notes are on the crystal's structure and ground state.", "The gap in r²SCAN is typically 20 to 30% too narrow, by our tests."], "structure": {"cell": {"a": 3.944, "c": 15.415}, "sites": [["Cs", "1a", 0, 0, 0], ["Sr", "2g", 0, 0, 0.3562], ["Nb", "1d", 0.5, 0.5, 0.5], ["Nb", "2h", 0.5, 0.5, 0.2178], ["O", "2e", 0, 0.5, 0.5], ["O", "2h", 0.5, 0.5, 0.1036], ["O", "2h", 0.5, 0.5, 0.3736], ["O", "4i", 0, 0.5, 0.2443]], "relaxed_in": "r²SCAN", "starting_structure": "a calculated one from the Materials Project"}, "values": {"bulk_modulus_GPa": 97.1, "shear_modulus_GPa": 54.0, "young_modulus_GPa": 137, "poisson_ratio": 0.27, "elastically_stable": true, "elastic_constants_GPa": {"C11": 282, "C12": 45.1, "C13": 51.4, "C33": 104, "C44": 31.4, "C66": 73.2}, "density_g_per_cm3": 5.17, "hydrostatic_bulk_modulus_GPa": 87.2, "bulk_modulus_bounds_GPa": [87.2, 107], "shear_modulus_bounds_GPa": [46.2, 61.9], "universal_anisotropy_index": 1.9, "bulk_over_shear_modulus": 1.8, "young_moduli_along_x_y_z_GPa": [255, 255, 87.7], "linear_compressibilities_along_x_y_z_per_TPa": [1.83, 1.83, 7.81], "longitudinal_sound_speed_km_per_s": 5.72, "transverse_sound_speed_km_per_s": 3.23, "mean_sound_speed_km_per_s": 3.59, "debye_temperature_K": 434, "minimum_lattice_thermal_conductivity_W_per_m_K": 1.1}, "ground_state": {"method": "r²SCAN", "program": "dft", "energy_above_hull_meV_per_atom": 0, "magnetic_order": "none"}, "run_times": {"this_property": ["r²SCAN relaxation in a fixed cell for the elastic constants, 4 runs (16 atoms, 72 k-points): from 14 s (7 steps) to 22 s (6 steps) on 16 vCPUs (AMD EPYC), summing to 70 s.", "r²SCAN relaxation in a fixed cell for the elastic constants (16 atoms, 72 k-points, 4 steps): 24 s on 4 vCPUs (AMD EPYC).", "Together these used 20 vCPU-minutes."]}}